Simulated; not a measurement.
{"material": "amorphous In₁₁Te₈₉", "family": "selector and phase-change alloys", "design": {"base": "Te", "second": "In", "second_percent": 11, "third": null, "third_percent": 0, "fourth": null, "fourth_percent": 0}, "nominal_atomic_percent": {"In": 11.0, "Te": 89.0}, "method": "A learned potential (a NEP) made 4 melts of about 100 atoms at 1400 K. The DFT code then cooled them on r²SCAN+rVV10's own forces, from 1200 to 300 K at 14 K/ps under 0.3 GPa, at Γ, with large-core PAW datasets, a cutoff of 300 eV, a smearing of 0.15 eV, steps of 12 fs and a loose convergence of the electrons. It then relaxed the atoms and the volume at 0 K, with its usual datasets. The load was chosen to bring six trial glasses near their measured densities when a learned potential cooled them. So fast a quench leaves more disorder than a real glass has, and the composition may really crystallise or unmix. The DFT code calculated the cells in r²SCAN+rVV10 at Γ, without spin. A cell counts as relaxed if no force is over 0.15 eV/Å. A learned potential proposes how the ions follow a strain or a field, and directions in which it slides are pinned. That can leave one cell's modulus a fifth too high. The moduli are Voigt's averages, an upper bound. Neighbours are counted within 0.4 Å of the sum of their covalent radii but not across four-membered rings, and their means are over the atoms. The mean bond length averages each kind of bond's median. The formation energy is from the elements' crystals, in the same build and at the same cutoff but on their own k-meshes, with no correction. The electrons' responses are plain r²SCAN's. ε∞ and the Born charges are by perturbation theory, on a shifted 2×2×2 mesh. The spectrum is the DFT code's, of independent electrons on a 2×2×2 mesh, with the empty bands raised by HSE06's shift. Tauc's line is fitted where α is 100,000 to 400,000 per cm. The index is at 1550 nm, from that spectrum alone. The index leaves out the defects' absorption, below the Tauc gap or under 0.25 eV in r²SCAN. From that cut up to the foot of the range of Tauc's fit, or to 0.2 eV above the cut if that is higher, ε₂ is capped by a curve of Tauc's form, (1 − cut/E)², which is scaled to meet the spectrum there, so that ε₂ falls to zero with no step. That shape is a choice. The index's standard error holds the cut and the cap still. A nearly gapless cell's index can be a fifth from the others'. The gap between a cell's HSE06 levels is left out where its gap at Γ in r²SCAN+rVV10 is under 0.25 eV, as such a cell may have a lower state with spin. In plain r²SCAN the mean gap of the cells whose HSE06 gaps are given is 0.62 eV at Γ, but 0.39 eV on the spectrum's mesh, so a gap at Γ can overstate a cell's band gap.", "check_against_measurements": "None of these values has been checked against measurements.", "density_g_per_cm3": {"mean": 5.717, "standard_error": 0.023, "cells": 4}, "youngs_modulus_gpa": null, "refractive_index": {"mean": 4.616, "standard_error": 0.036, "cells": 4}, "static_dielectric_constant": {"mean": 33.406, "standard_error": 5.034, "cells": 2}, "tauc_gap_ev": {"mean": 0.676, "standard_error": 0.019, "cells": 4}, "mean_coordination": {"mean": 2.567, "standard_error": 0.061, "cells": 4}, "mean_bond_length_angstrom": {"mean": 2.849, "standard_error": 0.004, "cells": 4}, "formation_energy_ev_per_atom": {"mean": -0.005, "standard_error": 0.005, "cells": 4}, "reuss_lower_bound_on_youngs_modulus_gpa": null, "neighbours": {"In": {"Te": {"number": 4.068, "median_distance_angstrom": 2.851}}, "Te": {"In": {"number": 0.5, "median_distance_angstrom": 2.851}, "Te": {"number": 1.883, "median_distance_angstrom": 2.848}}}, "spectrum": {"note": "Near and below the gap it includes the defect states that so fast a quench leaves. There one cell's transition can dominate, and so coarse a mesh can exaggerate it.", "photon_energy_ev": [0.2, 0.7, 1.2, 1.7, 2.2, 2.7, 3.2, 3.7], "epsilon_2": [0.0, 3.542, 9.315, 16.746, 20.04, 19.15, 15.507, 11.153]}, "each_cells_hse06_gap_between_levels_at_gamma_ev": [0.783, null, 1.044, 0.9], "hse06_shift_of_the_spectrum_ev": 0.303, "each_cells_refractive_index": [4.595, 4.668, 4.523, 4.679], "notes_on_the_results": {"why_null": "Values of youngs_modulus_gpa and reuss_lower_bound_on_youngs_modulus_gpa that aren't known to be sound are left out.", "remarks": ["Cell 1 gave no response to a field. Its ε∞ was very uneven or far too large, as a level in the gap can make it, and is left out.", "Cell 2 gave no response to a field. Its gap in r²SCAN is under 0.25 eV, at Γ or on a 2×2×2 mesh, which is too narrow for a response to a field.", "HSE06's highest filled and lowest empty levels at Γ may be a defect's.", "HSE06's shift is how much further apart it puts the six levels on each side of the gap, on average, than r²SCAN does.", "Tauc's line is fitted to the cells' mean r²SCAN spectrum of independent electrons, raised by HSE06's shift, where α is 100,000 to 400,000 cm⁻¹.", "The cells that have a spectrum have a mean density of 5.717 g/cm³.", "These cells' mean spectrum absorbs at the index's wavelength (α is about 40,000 cm⁻¹, before any cap), so that figure is the real part.", "The index depends on the place and the shape of its cut. With a linear ramp from 0.2 eV below the cut to 0.2 eV above it, in place of the cap, it would be 4.617."]}, "run_times": ["melt and quench on a learned NEP in LAMMPS, and an anneal on PET-MAD-S 1.6, of which only 4 hot melts are used here, 6 runs (97 to 104 atoms): 991 to 1,541 s each on 4 vCPUs (AMD EPYC, Intel Xeon).", "r²SCAN+rVV10 dynamics in the DFT code, for one of a quench's four stages, 16 runs (97 to 104 atoms): 153 to 266 s each on one H100.", "r²SCAN+rVV10 relaxation, 4 runs (97 to 104 atoms): 111 to 441 s each on 8 vCPUs (AMD EPYC, Intel Xeon).", "r²SCAN optical spectrum and HSE06 levels in the DFT code, 4 runs (97 to 104 atoms): 138 to 301 s each on 16 vCPUs (AMD EPYC, Intel Xeon).", "r²SCAN+rVV10 elastic constants in the DFT code, with the ions' moves proposed by the learned potential PET-MAD-S 1.6, 4 runs (97 to 104 atoms): 293 to 545 s each on 16 vCPUs (AMD EPYC, Intel Xeon).", "r²SCAN response to a field in the DFT code, 3 runs (97 to 104 atoms): 25 to 47 s each on one H100.", "r²SCAN+rVV10 force constants in the DFT code, along moves proposed by the learned potential PET-MAD-S 1.6, 3 runs (97 to 104 atoms): 128 to 196 s each on 16 vCPUs (AMD EPYC)."]}